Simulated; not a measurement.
{"formula": "MgZn7Se8", "space_group": "F-43m", "property": "a dopant's or impurity's charge states, levels and formation energy", "of": {"defect": "Na on Mg's site"}, "series": ["Guests on Mg's site in MgZn7Se8 (F-43m)", "Na on Mg's site in different crystals"], "results": {"r²SCAN": {"method": {"name": "r²SCAN supercell at one k-point, searched from several starting structures in PBEsol, corrected for its size, and set against HSE06's band edges, with the energies of the states that are stable or nearly so from a larger supercell of 128 atoms", "program": "VASP 6.6.1 for the supercells and the alignment of the band edges, and our DFT code for the host's permittivities, gap in HSE06 and competing phases, with our own scripts for the search, the relaxations and the size correction", "known_error": "As it's run here, 23 levels of single acceptors were 0.20 eV from measured ones on average, or 48% of their mean depth, and mostly too deep. It gave no value for 1 more, which may be the harder ones. The tests of the method as it's run here weren't blind: the calculation, and our rules for which values count, were refined after results on those cases had been seen, though nothing was fitted to them. With earlier builds and no larger supercell, a blind test missed our pass mark on 15 acceptors, whose depths were 0.20 eV from measured ones on average (75% of the mean depth), and mostly too large. Localised holes have come out as much as 0.8 eV too deep, which for Zn in Ga₂O₃ was 108% of the measured depth. Formation energies were checked only for 8 interstitial 3d metals in Si, and were 0.43 eV (16%) from measured ones on average, and mostly too low.", "formation_energies": "They are VASP's, all raised by 0.02 eV, which is our DFT code's difference from it on single points at a charge of −1, each with its own elements. That is because VASP's PAW files here are lighter."}, "values": {"host_band_gap_in_HSE06_eV": 2.5, "stable_charges": [0, -1], "further_charges_may_be_stable": true, "transition_levels": [{"charges": "0/-1", "rests_on": "the carrier's orbital in the distorted cell without it, which avoids self-interaction", "above_valence_band_eV": 0.55, "below_conduction_band_eV": 1.95}], "formation_energy_with_fermi_level_at_valence_band_top_eV": {"+1": 1.86, "0": 1.38, "-1": 1.92}, "formation_energy_with_fermi_level_in_mid_gap_eV": 0.68, "growth_for_these_energies": {"favours_the_defect": "most", "chemical_potentials_from_elements_at_0_K_eV": {"Na": -1.96, "Mg": -2.9}, "in_equilibrium_with": ["the phases into which the crystal would decompose, in its place", "solid NaSe₂ from the Materials Project", "solid Na₂Mg₂Se₃ from Alexandria", "solid MgSe from the Materials Project"]}, "unpaired_electrons": {"0": 1, "-1": 0}}, "bader_charges": {"method": "Bader's partition of r²SCAN's density in our DFT code, on VASP's structures and spins, in units of e. They are usually much smaller than formal charges.", "by_the_cell's_charge": {"−1": {"guest": 0.81, "atom_that_it_replaces": 1.64, "nearest_neighbours": [{"element": "Se", "count": 4, "mean_charge": -0.94, "in_the_perfect_crystal": -1.04}]}}}, "second_code": {"method": "Our DFT code repeated the stable states in r²SCAN as single points on VASP's structures and spins, with its own PAW files and its own energies of the elements. It then searched each for a lower electronic state, with the spin free and the atoms held. The structures, the band edges, any change in a larger supercell and any hydrogen-like estimate are taken from the first calculation, so those aren't checked. For a localised carrier only the closed shell at its structure was repeated, since its energy is taken from that.", "levels_above_valence_band": {"(0/−1)": {"VASP_eV": 0.55, "dft_eV": 0.55, "difference_as_percent_of_the_gap": 0.0}}, "formation_energy_from_the_elements_in_mid_gap": {"VASP_eV": 1.6, "dft_eV": 1.61, "difference_as_percent": 1.1}, "search_by_charge": {"−1": "It found no state more than 0.05 eV lower."}}}, "HSE06": {"method": {"name": "HSE06 supercell at one k-point, with the atoms relaxed from where r²SCAN left them after a search in PBEsol, and corrected for its size, with r²SCAN's changes of energy in a larger supercell of 128 atoms", "program": "Our DFT code, after the semilocal runs in VASP 6.6.1, with our own scripts for the search, the relaxations and the size correction", "known_error": "As it's run here, 22 levels of single acceptors were 0.12 eV from measured ones on average, or 29% of their mean depth. It gave no value for 2 more, which may be the harder ones. The tests of the method as it's run here weren't blind: the calculation, and our rules for which values count, were refined after results on those cases had been seen, though nothing was fitted to them. It usually binds a localised hole less deeply than the study in r²SCAN does."}, "values": {"host_band_gap_eV": 2.5, "stable_charges": null, "transition_levels": [{"charges": "+1/0", "above_valence_band_eV": null, "below_conduction_band_eV": null}, {"charges": "0/-1", "above_valence_band_eV": null, "below_conduction_band_eV": null}]}}, "DD-RSH-CAM": {"method": {"name": "DD-RSH-CAM supercell at one k-point, with the atoms relaxed from where r²SCAN left them after a search in PBEsol, and corrected for its size, with r²SCAN's changes of energy in a larger supercell of 128 atoms", "program": "Our DFT code, after the semilocal runs in VASP 6.6.1, with our own scripts for the search, the relaxations and the size correction", "known_error": "As it's run here, 20 levels of single acceptors were 0.53 eV from measured ones on average, or 122% of their mean depth, and mostly too deep. We count that as a miss. It gave no value for 4 more, which may be the harder ones. The tests of the method as it's run here weren't blind: the calculation, and our rules for which values count, were refined after results on those cases had been seen, though nothing was fitted to them. Localised holes have come out over 1 eV too deep, which for Li in MgO is over 150% of the measured depth."}, "values": {"stable_charges": null, "transition_levels": null}}}, "agreement": "This defect has settled charges or levels only in r²SCAN, so no other functional confirms them.", "formation_energy_from_the_elements_in_mid_gap": {"about": "The guest comes from its element at 0 K, and any atom that it replaces returns to its own, so no compound limits their chemical potentials. The Fermi level is in the middle of HSE06's gap, and each method has its own lowest charge there. The elements have r²SCAN's structures and magnetic orders in each method, but for weak moments and moves worth under 0.05 eV, and any change that r²SCAN found in a larger supercell is added in each. Unless it's noted otherwise, the r²SCAN and rev-vdW-DF2 values are VASP's, shifted by our DFT code's difference from it on single points in r²SCAN. The HSE06 value comes from the same code and supercells as its levels, with no dispersion forces. The rev-vdW-DF2 value comes from single points in VASP on r²SCAN's structures and spins, at each charge within 0.5 eV of the lowest in r²SCAN. HSE06's and rev-vdW-DF2's formation energies haven't been checked against measurements.", "r²SCAN": {"program": "VASP, shifted towards our DFT code", "charge": -1, "energy_eV": 1.61}, "HSE06": {"program": "our DFT code", "charge": -1, "energy_eV": 1.72, "by_charge_with_fermi_level_at_valence_band_top_eV": {"−1": 2.97}}, "rev-vdW-DF2": {"program": "VASP, shifted towards our DFT code", "charge": -1, "energy_eV": 1.68}, "agreement": {"on_the_sign": "they agree", "spread_eV": 0.11, "spread_as_percent_of_the_mean_size": 7}}, "explaining_quantities": {"about": "These are for the first supercell, and the charges that came out stable, except those whose energy is only an estimate. Each functional relaxes from the last one's structure, and stops once it's predicted to gain under 8 meV more (16 in r²SCAN, after its first step), so distances may be a few hundredths of an Å off its own minimum, or still the last one's. One k-point can split bonds that should be equal, by as much as 6% for a soft centre in a narrow gap, and so a splitting of that size doesn't show a real distortion. A guest's move off its site may be false too. Orbitals are Kohn–Sham ones at the supercell's one k-point, which misses the band edges, and count from that functional's own valence-band top with no correction for the cell's charge, so they aren't transition levels. The nearest atoms needn't all be bonded.", "host_band_edges_on_r²SCAN's_structure_with_the_mean_potentials_aligned": {"r²SCAN": {"valence_band_top_eV": 0.0, "conduction_band_bottom_eV": 1.95}, "HSE06": {"valence_band_top_eV": -0.34, "conduction_band_bottom_eV": 2.16}}, "host_static_permittivity_in_r²SCAN_principal_values": [9.2, 9.2, 9.2], "r²SCAN": {"moments_and_shares": "within VASP's atomic spheres", "nearest_atoms_of_the_replaced_atom_Å": {"Se": [2.52, 2.52, 2.53, 2.53]}, "by_charge": {"0": {"nearest_atoms_Å": {"Se": [2.63, 2.64, 2.66, 2.77]}, "guest_off_its_site_Å": 0.2, "largest_move_of_a_host_atom_Å": 0.43, "percent_of_the_trapped_carrier_on_the_guest": 1}, "-1": {"no_atom_moved_in_this_functional": true, "nearest_atoms_Å": {"Se": [2.62, 2.63, 2.63, 2.63]}, "guest_off_its_site_Å": 0.02, "largest_move_of_a_host_atom_Å": 0.11, "the_cell's_moment_μB": 0, "highest_filled_orbital": {"eV": 0.02, "percent_on_the_guest": 0}, "lowest_empty_orbital": {"eV": 2.82, "percent_on_the_guest": 0}}}}, "HSE06": {"moments_and_shares": "Hirshfeld's and Voronoi's, in our DFT code", "nearest_atoms_of_the_replaced_atom_Å": {"Se": [2.52, 2.52, 2.53, 2.53]}, "by_charge": {"+1": {"is_settled": false, "nearest_atoms_Å": {"Se": [2.55, 2.55, 2.73, 2.76]}, "guest_off_its_site_Å": 0.72, "largest_move_of_a_host_atom_Å": 0.92, "the_cell's_moment_μB": 0, "highest_filled_orbital": {"eV": -0.09, "percent_on_the_guest": 3}, "lowest_empty_orbital": {"eV": 2.53, "percent_on_the_guest": 1}}, "-1": {"is_settled": false, "no_atom_moved_in_this_functional": true, "nearest_atoms_Å": {"Se": [2.62, 2.63, 2.63, 2.63]}, "guest_off_its_site_Å": 0.02, "largest_move_of_a_host_atom_Å": 0.11, "the_cell's_moment_μB": 0, "highest_filled_orbital": {"eV": 0.0, "percent_on_the_guest": 2}, "lowest_empty_orbital": {"eV": 3.4, "percent_on_the_guest": 0}}}}, "DD-RSH-CAM": {"moments_and_shares": "Hirshfeld's and Voronoi's, in our DFT code", "nearest_atoms_of_the_replaced_atom_Å": {"Se": [2.51, 2.51, 2.51, 2.51]}, "by_charge": {"+1": {"is_settled": false, "nearest_atoms_Å": {"Se": [2.54, 2.55, 2.71, 2.74]}, "guest_off_its_site_Å": 0.73, "largest_move_of_a_host_atom_Å": 0.91, "the_cell's_moment_μB": 0, "highest_filled_orbital": {"eV": -0.07, "percent_on_the_guest": 3}, "lowest_empty_orbital": {"eV": 3.03, "percent_on_the_guest": 1}}, "0": {"is_settled": false, "nearest_atoms_Å": {"Se": [2.64, 2.64, 2.65, 2.74]}, "guest_off_its_site_Å": 0.21, "largest_move_of_a_host_atom_Å": 0.43, "the_cell's_moment_μB": 1, "moment_on_the_guest_μB": 0.03, "highest_filled_orbital": {"eV": 0.0, "percent_on_the_guest": 2}, "lowest_empty_orbital": {"eV": 0.8, "percent_on_the_guest": 5}}, "-1": {"is_settled": false, "no_atom_moved_in_this_functional": true, "nearest_atoms_Å": {"Se": [2.61, 2.61, 2.61, 2.62]}, "guest_off_its_site_Å": 0.02, "largest_move_of_a_host_atom_Å": 0.11, "the_cell's_moment_μB": 0, "highest_filled_orbital": {"eV": 0.02, "percent_on_the_guest": 2}, "lowest_empty_orbital": {"eV": 4.1, "percent_on_the_guest": 0}}}}}, "structure": {"host": {"relaxed_in": "r²SCAN", "relaxed_by": "our DFT code", "cell": {"a": 11.404}, "sites": [["Mg", "4a", 0, 0, 0], ["Zn", "4b", 0.5, 0.5, 0.5], ["Zn", "24g", 0.0001, 0.25, 0.25], ["Se", "16e", 0.128, 0.128, 0.128], ["Se", "16e", 0.6251, 0.6251, 0.6251]], "starting_structure": "an ordered model of a disordered alloy, made by putting other elements into a structure from the Materials Project or the Crystallography Open Database and relaxing it with the learned potential PET-OMat"}, "defect_in_r²SCAN": {"supercell_vectors_Å": [[0.0, 11.404, 0.0], [-11.404, 0.0, 0.0], [0.0, 0.0, 11.404]], "the_16_nearest_atoms_from_the_guest_by_charge_Å": {"0": [["Se", -1.64, 1.54, -1.38], ["Se", 1.38, 1.53, 1.65], ["Se", -1.58, -1.43, 1.59], ["Se", 1.56, -1.68, -1.56], ["Zn", 2.81, 0.09, -2.8], ["Zn", -0.18, 2.9, -2.71], ["Zn", 2.71, 2.9, 0.19], ["Zn", -0.25, -2.88, -2.76], ["Zn", 2.77, -2.89, 0.24], ["Zn", -3.02, 0.08, -2.71], ["Zn", 2.72, 0.08, 3.02], ["Zn", -2.99, -2.79, 0.2], ["Zn", -0.19, -2.79, 2.99], ["Zn", -2.98, 2.88, 0.12], ["Zn", -0.11, 2.88, 2.99], ["Zn", -2.96, 0.01, 2.97]], "-1": [["Se", 1.52, 1.5, 1.52], ["Se", -1.53, 1.5, -1.52], ["Se", 1.5, -1.54, -1.51], ["Se", -1.52, -1.53, 1.51], ["Zn", 2.85, 2.84, 0.04], ["Zn", -0.04, 2.83, -2.86], ["Zn", 0.03, 2.83, 2.86], ["Zn", 2.84, -0.06, -2.85], ["Zn", -2.87, 2.83, -0.03], ["Zn", 2.85, 0.01, 2.86], ["Zn", -2.86, -0.05, 2.85], ["Zn", 2.84, -2.88, -0.03], ["Zn", -2.86, 0.01, -2.85], ["Zn", -0.04, -2.87, 2.85], ["Zn", -2.86, -2.87, 0.03], ["Zn", 0.02, -2.88, -2.85]]}}}, "notes": {"on all the methods": ["Charges from +1 to −1 were calculated, in a supercell of 64 atoms whose images lie 11.4 Å apart. There, at one mean-value k-point, away from Γ, VASP relaxed 27 defect structures with PBEsol, and then, with r²SCAN, the best at each charge that the defect held. A relaxation stops, often at its first step in the second functional, once it is predicted to gain under 4 meV more in the first or 8 meV in the second (16 after its first step), and that gain is counted. One that runs out of steps may have up to 50 meV left. The size correction (after Kumagai and Oba) uses a static permittivity of 9.2. Of the structures in PBEsol, 16 began from random distortions, at charges of +1 and −1, and twelve of these came to no usable end. Where PBEsol left other forms near the best there, the lowest few were relaxed in r²SCAN too. Last, one in PBEsol began from the best structure of a nearby charge. That stage found no clearly lower state that is counted.", "Every value leaves out spin–orbit coupling, which in r²SCAN narrows the host's gap by 0.12 eV (6%).", "The host was relaxed with its symmetry kept. On a coarser k-mesh that both codes took, VASP's gap with the supercell's PAW files differs from our DFT code's in HSE06 by −0.019 eV (−0.7%), and in DD-RSH-CAM by −0.023 eV (−0.7%).", "DD-RSH-CAM's share of exact exchange comes from the electronic permittivity in r²SCAN, and wasn't made self-consistent. Fitted to the screening in the random-phase approximation on r²SCAN's bands, its inverse range is 1.22 Å⁻¹.", "The search can still miss a lower structure. In 91 settled defects of a random sample, twelve further random starting structures at each charge that they held lowered the least energy at some Fermi level by over 0.1 eV in 11, in r²SCAN's first supercell. The median of those falls was 0.4 eV (17% of the gap), and the largest 1.9 eV. Counting unstable charges too, 27 of 424 states fell by over 0.1 eV. This record's values include no such further random structures.", "To scale any error here, 0.1 eV is 4% of this crystal's gap in HSE06. The tests and other runs of ours that the methods' notes cite mostly used earlier builds of the programs."], "on r²SCAN": ["Aligned by the mean electrostatic potential, HSE06's valence-band top lies 0.34 eV below r²SCAN's, and its conduction-band bottom 0.20 eV above r²SCAN's, whose gap is 1.95 eV with the supercell's settings. Unless it is said below, a deep level stays put while those edges move, so its depth changes by that edge's shift.", "With r²SCAN, VASP also relaxed the states that are stable or nearly so in a larger supercell, of 128 atoms whose images lie 16.1 Å apart, and corrected them likewise. That changed their energies by −0.05 eV at 0 with the hole trapped and +0.02 eV at −1. The results include those changes, while the structures are the first cell's. Any other charge takes the change of the nearest one that was repeated without a trapped carrier. Counting from the valence-band top, the first cell alone gave (0/−1) at 0.47 eV.", "At the level (0/−1) the hole is localised on a single Se (one with 1 Na and 3 Zn neighbours), though it is at the point of spreading. Its energy is taken from the orbital that it empties, in the distorted cell with that orbital filled, since r²SCAN would spread it out, and moves with the valence-band top from r²SCAN to HSE06. It isn't known whether the defect can turn positive, since no starting structure put a second hole into the first one's distortion.", "At a charge of −1, it has 4 Se at 2.63 Å, where Mg had 4 Se at 2.53 Å. At a charge of 0 the defect has the localised hole. 52% of its orbital is on one Se, with 15% in all on two more Se nearby. The first Se's 3 bonds to Zn, of 2.40 Å, lengthen by 0.09 Å, and its bond to Na, of 2.63 Å, lengthens by 0.14 Å. The Se moves 0.27 Å relative to those neighbours.", "At a charge of +1 it or the atoms near it can rearrange, but the best such structure that was found misses being stable by 0.48 eV where it comes nearest: it has 4 Se at 2.55 to 2.75 Å, where Mg had 4 Se at 2.53 Å, and lies 0.7 Å off the site, and 2 Se atoms have moved 0.9 Å off their sites, and two Se have formed a bond of 2.43 Å.", "These energies put the crystal 8 meV per atom above its competing phases of other formulas, which is within the functional's error, so it is taken as level with them, which narrows the chemical potentials' range or fixes them.", "The following capture's numbers are only for information, and aren't settled, since the carrier is loosely trapped, and in an earlier test in GaN such a one's emission came out 0.8 eV too low, or 23% of its gap. At a charge of 0 the defect can capture an electron from the conduction-band bottom, which frees 1.95 eV. The atoms then move, by 4.2 amu^½ Å in mass-weighted distance, and give 0.32 eV to phonons, so the emission peaks at 1.63 eV. That relaxation includes its change of −0.06 eV from the first supercell to the larger one in r²SCAN. Of the first supercell's 0.38 eV, 0.08 eV is the correction for the cell's size, mostly for the ions' polarisation beyond it. The motion and its forces are only those within the cell. By the forces that set off that motion, the phonons' mean energy is 22 meV, and so the Huang–Rhys factor is 14. That makes the band 0.20 eV wide at half its height in the cold, and 0.31 eV at 300 K. The two states' parabolas cross 2.1 eV up, which is the classical barrier to capture without light. Any error in HSE06's gap passes into these energies.", "With the Fermi level less than 0.57 eV below the conduction-band bottom its energy is below zero, so it would form until it had pushed the Fermi level back.", "In GaN, two holes that spread as far over their neighbours as this one still came out about 0.2 eV too deep, or 6% of its gap, in the larger supercell. HSE06 often makes so wide a gap too narrow, by a few tenths of an eV or, in the widest, by over 2 eV, so levels may lie further from one edge or both than is given, and one just inside the true gap may be missed. The edges' error also passes into the formation energies of charged states, and of those with a shallow or localised carrier.", "The chemical potentials rest on energies at 0 K in r²SCAN, by our DFT code, of the elements, the host and any competing phases, each relaxed within its symmetry and searched for lower magnetic states in small cells. Those phases were picked from lists of known and predicted crystals by earlier calculations and learned potentials' estimates, so one may have been missed. Unmeasured cells that seem to be only the host with a little of the guest weren't counted.", "The potentials depend on a compound of which our lists have no measured structure. If it isn't really so stable, the defect would usually cost less.", "Only the nearest neighbours are listed, so longer bonds may be left out."], "on HSE06": ["Our DFT code then relaxed the perfect cell and three of the defect's structures in HSE06, on the same lattice. The perfect cell's atoms hardly moved. The valence-band top and the gap of 2.50 eV are HSE06's by our DFT code for the crystal's own cell, whose atoms were relaxed likewise, but on a k-mesh and with its symmetry kept. That hardly changed the gap.", "At each structure's end our DFT code searched for a lower electronic state, with the net spin free. The atoms were held in that search, so it can miss a state that is lower only once they have moved. For the states that count it found none more than 0.03 eV lower.", "With r²SCAN, VASP also relaxed the states that are stable or nearly so in a larger supercell, of 128 atoms whose images lie 16.1 Å apart, and corrected them likewise. That changed their energies by −0.05 eV at 0 and +0.02 eV at −1. HSE06 wasn't run in that cell, and its energies at those charges are given the same changes. Any other charge takes the change of the nearest one that was repeated without a trapped carrier. Where its own hole is spread and not trapped, that state takes the change of the one without it.", "As the Fermi level rises through the gap, the defect's charge seems to go from +1 to 0, then −1. (+1/0) isn't settled: at a charge of 0, the study in r²SCAN, with self-interaction taken out, traps its hole, and the hybrid binds it less than that study does, and by under 0.6 eV if at all, starting from a structure from that study. The charge of +1 may not be stable at all, since the state at a charge of 0 may lie lower. (0/−1) isn't settled: at a charge of 0, the study in r²SCAN, with self-interaction taken out, traps its hole, and the hybrid binds it less than that study does, and by under 0.6 eV if at all, starting from a structure from that study. Whatever that state's energy, the charges +1 and −1 cross 0.12 eV above the valence-band top and 2.38 eV below the conduction-band bottom, so the acceptor level is at least that deep.", "Counting from the valence-band top, the study from r²SCAN's energies, in the same gap, has (0/−1) at 0.55 eV. That study's energy at a charge of 0 isn't plain r²SCAN's, whose self-interaction tends to spread a carrier. The trapped hole's energy is taken from its orbital, as calculated in the same structure without that carrier.", "At a charge of −1, it has 4 Se at 2.63 Å, where Mg had 4 Se at 2.53 Å. At a charge of +1, it has 4 Se at 2.55 to 2.76 Å, where Mg had 4 Se at 2.53 Å, and lies 0.7 Å off the site, and 2 Se atoms have moved 0.9 Å off their sites, and two Se have formed a bond of 2.40 Å.", "The defect's own relaxation in HSE06 gained 0.01 eV at +1 and 0.00 eV at −1. With self-interaction taken out, the study in r²SCAN traps a hole 0.55 eV from the valence-band top, at a charge of 0. Methods can differ by half an eV or more on such a carrier, even on one structure.", "These further numbers aren't settled. A state at a charge of 0 isn't counted, since a carrier is bound less than in r²SCAN with its self-interaction taken out. If it is counted, then by HSE06's own states, at +1, 0 and −1, (+1/0) lies 0.00 eV above the valence-band top, and (0/−1) lies 0.24 eV above the valence-band top. The energy of so spread a hole depends on the cell. At its one k-point, the perfect crystal's highest filled level lies 0.13 eV below the valence-band top, and the hole gains up to 0.09 eV by exchange with itself.", "No starting structure put a second hole into the first one's distortion, so a state with two may lie lower than any here, which would deepen its level or add one.", "HSE06 often makes so wide a gap too narrow, by a few tenths of an eV or, in the widest, by over 2 eV, so levels may lie further from one edge or both than is given, and one just inside the true gap may be missed.", "This Na has no valence electron left to give once the defect's charge is −1, so at +1 the further holes are on the host's atoms.", "Only the nearest neighbours are listed, so longer bonds may be left out."], "on DD-RSH-CAM": ["Our DFT code then relaxed the perfect cell and three of the defect's structures in DD-RSH-CAM, on the same lattice. The perfect cell's atoms moved by up to 0.01 Å, which gained 0.02 eV, and the defect's structures were given the same moves beforehand. The valence-band top and the gap of 3.20 eV are DD-RSH-CAM's by our DFT code for the crystal's own cell, whose atoms were relaxed likewise, but on a k-mesh and with its symmetry kept. That hardly changed the gap. DD-RSH-CAM's share of exact exchange falls from 100% at short range to 16% at long range, which is the inverse of the crystal's electronic permittivity, and is half way between at 0.4 Å.", "At each structure's end our DFT code searched for a lower electronic state, with the net spin free. The atoms were held in that search, so it can miss a state that is lower only once they have moved. For the states that count it found none more than 0.03 eV lower.", "With r²SCAN, VASP also relaxed the states that are stable or nearly so in a larger supercell, of 128 atoms whose images lie 16.1 Å apart, and corrected them likewise. That changed their energies by −0.05 eV at 0 and +0.02 eV at −1. DD-RSH-CAM wasn't run in that cell, and its energies at those charges are given the same changes. Any other charge takes the change of the nearest one that was repeated without a trapped carrier. Where its own hole is spread and not trapped, that state takes the change of the one without it.", "Its levels in DD-RSH-CAM aren't settled, since at a charge of 0 a carrier has a wide orbital, which in so small a cell gains up to 0.3 eV too much by exchange with itself.", "Counting from the valence-band top, the study from r²SCAN's energies, in HSE06's gap of 2.5 eV, has (0/−1) at 0.55 eV. That puts (0/−1) 1.95 eV below HSE06's conduction-band bottom. That study's energy at a charge of 0 isn't plain r²SCAN's, whose self-interaction tends to spread a carrier. The trapped hole's energy is taken from its orbital, as calculated in the same structure without that carrier.", "These further numbers aren't settled. By DD-RSH-CAM's own states, at +1, 0 and −1, (+1/0) lies 0.32 eV above the valence-band top, and (0/−1) lies 0.48 eV above the valence-band top. The energy of so spread a hole depends on the cell. At its one k-point, the perfect crystal's highest filled level lies 0.13 eV below the valence-band top, and the hole gains up to 0.26 eV by exchange with itself."]}, "run_times": ["HSE06 single point, with a search for lower states, in our DFT code (64 atoms): 294 s on 8 vCPUs (Intel Xeon).", "HSE06 relaxation, with a search for lower states, in our DFT code, 4 runs (64 atoms): 186 to 514 s each on 8 vCPUs (AMD EPYC, Intel Xeon).", "HSE06 band edges of the host in our DFT code (16 atoms): 20 s on 16 vCPUs (AMD EPYC).", "HSE06 relaxation of the host's own cell in our DFT code (16 atoms): 105 s on 8 vCPUs (Intel Xeon).", "HSE06 band edges of the host in our DFT code (16 atoms): 64 s on 8 vCPUs (AMD EPYC).", "DD-RSH-CAM single point, with a search for lower states, in our DFT code (64 atoms): 795 s on 8 vCPUs (Intel Xeon).", "DD-RSH-CAM relaxation, with a search for lower states, in our DFT code, 4 runs (64 atoms): 360 to 818 s each on 8 vCPUs (AMD EPYC, Intel Xeon).", "DD-RSH-CAM band edges of the host in our DFT code (16 atoms): 48 s on 16 vCPUs (AMD EPYC).", "DD-RSH-CAM relaxation of the host's own cell in our DFT code (16 atoms): 224 s on 8 vCPUs (Intel Xeon).", "DD-RSH-CAM band edges of the host in our DFT code (16 atoms): 260 s on 8 vCPUs (Intel Xeon).", "HSE06 single point of a reference in our DFT code, 2 runs (1 to 2 atoms): 14 to 17 s each on 8 vCPUs (AMD EPYC).", "r²SCAN single point, with a search for lower states, in our DFT code, 3 runs (64 atoms): 51 to 213 s each on 8 vCPUs (AMD EPYC, Intel Xeon).", "r²SCAN single point of a reference in our DFT code, 2 runs (1 to 2 atoms): 3 s each on 8 vCPUs (AMD EPYC)."]}